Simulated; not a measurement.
{"formula": "CsNiF3", "space_group": "R-3m", "property": "orbital make-up of the electronic states", "method": {"name": "r²SCAN+U (U = 2.4 eV on Ni), with Löwdin's projections of the states", "program": "our DFT code", "known_error": "In our tests on eleven compounds of Cr to Ni, VASP's U, which acts on other orbitals than our DFT code's, gave the d states 1 to 9 points more of the valence edge, in one made the lowest empty state another band's, and moved the d states' centre up by up to 0.4 eV and the anion's p down by up to 0.6 in the five where those were compared, while another choice of orbitals often changes a share by 10 to 60% of itself."}, "notes": ["Our DFT code projects the states on free atoms' orbitals, made orthogonal by Löwdin's method, and our own script averages over energy, so counts and shares are approximate.", "A shell's centre is the mean energy of the middle 80% of its filled states, over all its element's atoms, and its marks are the means around their 10% and 90% points. Its count includes its share of the bonds, so a formally empty shell has one too.", "What a shell has below the lowest energy that is counted, as in the 2s bands of N, O and F, is left out, so its count can be short.", "Energies are from the valence-band top, and states are counted down to −12 eV, or −17 for Cs 5p. A shell may have gaps between its marks, so its centre is a mean and needn't be a level. Weight in a distant band can pull a mark far out, and the centre too.", "The U lowers the filled states of the shell that it acts on and raises the empty ones, so these figures depend on its size.", "The shares of the highest filled and the lowest empty state are means over any states that are degenerate with them. Those within 0.3 eV can differ, since a flatter band nearby can outweigh that state.", "The rest of the states lies in shells that aren't named, such as most elements' outer s, or in no orbital, as between the atoms. Most metals' empty p shells aren't projected on, so their neighbours' counts and shares take in part of that weight.", "The empty d shell of Cs isn't projected on, so the other atoms' shares take in part of that weight.", "These states are calculated without spin–orbit coupling, which would split Cs 5p.", "The remaining notes are on the crystal's structure and ground state.", "In our tests on five chlorides and bromides, the gap in r²SCAN with a U was up to 1.5 eV too narrow. We have tested no fluoride, whose gap may be several eV too narrow.", "r²SCAN+U can choose the wrong magnetic order, or give one to a crystal that really has none."], "structure": {"cell": {"a": 6.149, "c": 22.292}, "sites": [["Cs", "3a", 0, 0, 0], ["Cs", "6c", 0, 0, 0.2147], ["Ni", "3b", 0, 0, 0.5], ["Ni", "6c", 0, 0, 0.3793], ["F", "9e", 0.5, 0, 0], ["F", "18h", 0.1421, 0.8579, 0.5595]], "relaxed_in": "r²SCAN+U (U = 2.4 eV on Ni)", "starting_structure": "a calculated one from the Materials Project"}, "values": {"filled_shells": {"Cs 5p": {"electrons_per_atom": 6.0, "centre_eV": -5.16, "lower_mark_eV": -5.7, "upper_mark_eV": -3.2}, "Ni 3d": {"electrons_per_atom": 8.2, "centre_eV": -1.7, "lower_mark_eV": -4.5, "upper_mark_eV": -0.2}, "F 2p": {"electrons_per_atom": 5.8, "centre_eV": -2.38, "lower_mark_eV": -4.5, "upper_mark_eV": -0.7}}, "shares_within_0.3_eV_of_the_valence_band_top_percent": {"Ni 3d": 62, "F 2p": 36, "the rest": 1}, "shares_within_0.3_eV_of_the_conduction_band_bottom_percent": {"Ni 3d": 88, "F 2p": 9, "the rest": 3}, "shares_of_the_highest_filled_state_percent": {"Ni 3d": 66, "F 2p": 32, "the rest": 2}, "shares_of_the_lowest_empty_state_percent": {"Ni 3d": 88, "F 2p": 7, "the rest": 6}}, "ground_state": {"method": "r²SCAN+U", "program": "our DFT code", "energy_above_hull_meV_per_atom": 0, "magnetic_order": "antiferromagnetic"}, "notes_on_the_results": {"notes": ["The highest energy at which Cs 5p holds most of the states is −4.89 eV, with no empty range between that and the next filled states."]}, "run_times": {"this_property": ["Our DFT code, r²SCAN+U single point with density of states (30 atoms, 5×5×5 k-mesh, 11×11×11 k-mesh for the density of states, spin-polarised): 10 min on 16 vCPUs (AMD EPYC)."]}}